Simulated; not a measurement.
{"material": "amorphous SiO₂/largely crystalline HfO₂ with an oxide layer of 75% Sr and 25% Ga", "family": "dipole layers between amorphous silica and largely crystalline hafnia", "design": {"dopant": "Sr", "codopant": "Ga", "share": 25}, "added_cations_1e14_per_cm2": {"Ga": 1.81, "Sr": 5.44}, "method": "Learned potentials made this structure. NEP89 quenched the two films, and PET-MAD relaxed them, and then, with every mass set to 25 u, melted the middle of the stack at 5000 K, held it at 3200 K for 4.5 ps, cooled it to 1400 K in 9 ps and then to 100 K, and relaxed it. r²SCAN at 500 eV (PAW, Γ point, dipole correction) then relaxed it for up to 12 steps, towards 0.12 eV/Å. Atoms tagged 0 stayed where the potentials put them, and those tagged 2 moved as one body. The undoped stacks' and crystalline oxides' values were calculated beforehand in the DFT code, with the same PAW files. A threshold shift is the vacuum step of a blank, which is the same stack with a layer of HfO₂, less this stack's.", "check_against_measurements": "This method missed its check: for six elements, differences between mean shifts were 0.32 V off, where 0.25 was allowed and predicting no change gives 0.44. That supports a large change's direction, and not its size. The other quantities are unchecked. No measured shift was compared for Ga. Measured with Sr alone, in other stacks: the most negative of five caps of unknown dose (Kirsch et al., Applied Physics Letters, 2008), whose shifts were 0.25 to 0.6 V in size (Sivasubramani et al., VLSI Symposium 2007).", "limits": "There is no silicon channel, gate metal or fixed charge, and the layer was put at the interface by hand. The potentials have no explicit long-range electrostatics. PET-MAD's energies favour large dipoles more than r²SCAN's do, so it probably exaggerates differences between layers. The slab's free faces can set its gap. The melt's height is fixed by an assumed volume for each oxide, which the added thickness mostly repeats.", "note": "This is one small glass. Its step scatters from glass to glass by 0.6 to 1.2 V, depending on the layer, so only the mean of many is a prediction. A state's shares are as the DFT code divides it among the atoms, and another division would give other shares.", "zero_of_the_shifts": "The blank only adds HfO₂ to HfO₂, which should shift nothing, yet its vacuum step lies 0.26 ± 0.05 V from that of the stack with no layer, for an unknown cause. So the zero of these shifts is unsure by about that much, and those from the blank were mostly more negative than the measured ones.", "threshold_shift_of_all_cells_V": {"mean": -0.777, "standard_error": 0.074, "cells": 128, "mean_from_the_stack_with_no_layer": -0.512}, "r2SCAN": {"vacuum_step_hafnia_less_silica_eV": 0.078, "slab_gap_eV": 4.037, "highest_filled_state_shares": {"O": 0.95, "Si": 0.0, "Hf": 0.04, "Sr": 0.01, "Ga": 0.01}, "lowest_empty_state_shares": {"O": 0.71, "Si": 0.2, "Hf": 0.02, "Sr": 0.04, "Ga": 0.03}, "threshold_shift_V": -1.368, "largest_force_left_eV_per_angstrom": 0.088, "dopants": {"Ga": {"effective_coordination_number": 4.07, "oxygen_bond_angstrom": 1.877, "share_of_its_oxygens_on_Si": 0.11, "share_of_its_oxygens_on_Hf": 0.89}, "Sr": {"effective_coordination_number": 5.82, "oxygen_bond_angstrom": 2.541, "share_of_its_oxygens_on_Si": 0.33, "share_of_its_oxygens_on_Hf": 0.8}}, "Si_O_Si_bridges": 45, "oxygens_on_one_Si": 6, "O_O_bonds": 0}, "structure_from_the_learned_potentials": {"cell_angstrom": [10.5, 10.5, 29.0], "elements": "O O O Si O Si Si Si Si O O O Si O O Si O O Si O Si O O Si O Si O Si O Si O O O O O Si O O Si O Si O O O O O O Si O O O O O O O Si O Si Si Si Si O Si O O O O O Si O O O O Hf O Hf Hf O O O O O O O O O Hf Hf O O O Hf O Hf O O O O Hf O Hf O O O Hf O Hf Hf O O O O Hf Hf Hf O Hf Hf O Hf O O O Hf Hf Hf O O O Hf O Hf O O O O O O O O Hf O O O O Sr Sr Ga O O O Sr O O Sr O Sr O O Sr Ga", "tags": "10100111100101111100001100001000111111010101001000010001111010110101010022122122122221112121112222212211211121221221111211112212122111212111122211111111111111111", "positions_angstrom": [[2.785, 5.348, 10.341], [8.64, 5.703, 7.61], [1.815, 9.718, 9.24], [5.654, 4.928, 6.8], [6.681, 10.021, 8.91], [5.361, 0.389, 8.815], [8.939, 3.625, 13.976], [3.287, 6.534, 11.34], [1.584, 4.816, 9.362], [6.353, 4.644, 8.247], [8.553, 8.902, 7.492], [1.866, 2.589, 12.45], [1.719, 0.686, 8.591], [8.227, 0.618, 12.186], [9.417, 6.264, 11.452], [9.408, 10.353, 11.395], [5.032, 0.964, 10.303], [0.41, 0.391, 11.73], [2.967, 1.622, 6.022], [2.766, 3.223, 5.711], [8.082, 9.222, 8.989], [2.188, 3.916, 8.08], [7.94, 7.889, 9.916], [1.784, 1.368, 11.504], [8.873, 7.211, 5.463], [7.969, 4.474, 8.457], [9.904, 9.843, 5.451], [2.728, 4.519, 6.665], [8.39, 4.901, 14.836], [0.227, 0.651, 5.992], [0.451, 7.987, 6.832], [4.494, 1.259, 5.529], [7.204, 0.029, 14.66], [9.101, 10.232, 9.808], [8.307, 4.417, 10.01], [3.055, 8.705, 9.106], [1.724, 1.656, 9.892], [7.184, 7.503, 12.445], [8.563, 2.838, 6.069], [3.087, 0.33, 11.924], [8.208, 5.837, 6.039], [7.776, 2.461, 14.016], [2.876, 1.287, 7.616], [5.669, 1.134, 12.841], [8.455, 3.114, 7.683], [5.592, 3.574, 5.935], [2.566, 6.618, 12.793], [9.53, 8.482, 6.278], [0.432, 0.506, 7.608], [6.58, 5.996, 5.992], [1.726, 0.815, 5.33], [3.028, 7.975, 10.563], [4.114, 5.325, 6.926], [0.811, 6.047, 8.619], [7.326, 1.817, 5.654], [8.448, 7.553, 11.426], [5.211, 9.246, 11.961], [4.74, 0.298, 11.765], [5.556, 7.742, 12.55], [1.43, 6.865, 7.367], [7.227, 1.062, 13.405], [1.761, 5.754, 6.216], [9.519, 4.679, 11.054], [0.404, 4.235, 10.327], [8.563, 4.352, 5.383], [4.9, 6.582, 11.595], [5.712, 1.647, 7.767], [4.28, 9.652, 8.606], [5.797, 2.002, 6.196], [9.433, 8.779, 11.906], [2.737, 7.598, 7.997], [9.898, 2.016, 5.688], [8.237, 3.077, 21.857], [9.711, 10.076, 23.241], [1.666, 1.251, 19.953], [9.712, 3.076, 23.241], [1.873, 8.326, 22.138], [6.49, 1.296, 19.954], [0.506, 4.824, 23.609], [2.986, 6.576, 21.854], [7.001, 8.45, 20.005], [5.707, 6.578, 21.66], [8.565, 1.328, 23.67], [3.314, 4.826, 23.668], [8.235, 6.579, 21.858], [1.486, 2.831, 17.744], [5.592, 3.204, 19.519], [0.259, 6.593, 19.503], [0.506, 8.327, 23.612], [3.217, 1.099, 15.963], [5.706, 10.076, 21.66], [5.65, 9.934, 19.543], [9.685, 1.328, 19.238], [0.511, 8.582, 16.206], [0.46, 3.076, 21.653], [5.755, 1.326, 23.617], [2.989, 3.076, 21.853], [8.566, 8.328, 23.67], [4.46, 3.075, 23.244], [6.74, 6.499, 18.207], [7.124, 1.328, 22.145], [3.313, 1.327, 23.667], [4.523, 4.965, 19.452], [9.3, 6.423, 17.8], [7.125, 4.827, 22.144], [10.098, 7.056, 15.397], [7.958, 8.236, 18.11], [0.245, 10.164, 19.553], [0.457, 10.075, 21.654], [9.588, 4.835, 19.916], [0.458, 6.577, 21.655], [8.567, 4.829, 23.669], [2.957, 8.296, 18.381], [7.122, 8.328, 22.147], [1.876, 4.825, 22.138], [9.578, 3.79, 17.574], [10.173, 5.177, 16.021], [2.724, 1.218, 17.821], [4.494, 8.002, 19.608], [4.457, 10.076, 23.244], [9.624, 8.418, 19.452], [4.132, 2.43, 18.481], [1.557, 4.877, 19.832], [3.145, 6.561, 14.918], [1.874, 1.327, 22.138], [9.711, 6.577, 23.241], [6.92, 4.794, 20.155], [5.755, 4.826, 23.614], [1.438, 9.853, 17.852], [4.458, 6.575, 23.244], [5.71, 3.076, 21.66], [8.122, 4.904, 18.562], [6.72, 9.906, 17.869], [3.878, 7.33, 16.794], [3.313, 8.326, 23.666], [4.011, 10.088, 18.28], [0.506, 1.327, 23.609], [10.139, 9.574, 14.601], [1.343, 7.074, 17.8], [9.276, 9.543, 17.052], [0.33, 3.137, 19.377], [2.985, 10.077, 21.854], [8.234, 10.077, 21.857], [5.754, 8.326, 23.619], [1.669, 8.29, 20.043], [3.016, 4.752, 17.729], [8.159, 1.457, 17.398], [5.536, 6.453, 19.735], [4.18, 4.942, 15.235], [6.836, 3.446, 17.927], [7.317, 8.076, 16.026], [4.984, 9.608, 15.862], [1.626, 5.315, 15.604], [5.001, 7.597, 14.062], [2.333, 3.02, 14.691], [9.235, 3.848, 12.388], [6.328, 5.935, 15.685], [10.31, 3.39, 14.794], [2.172, 8.461, 15.113], [1.304, 8.806, 12.914], [8.46, 9.244, 15.251]]}, "structure_after_r2SCAN": {"cell_angstrom": [10.5, 10.5, 29.0], "elements": "O O O Si O Si Si Si Si O O O Si O O Si O O Si O Si O O Si O Si O Si O Si O O O O O Si O O Si O Si O O O O O O Si O O O O O O O Si O Si Si Si Si O Si O O O O O Si O O O O Hf O Hf Hf O O O O O O O O O Hf Hf O O O Hf O Hf O O O O Hf O Hf O O O Hf O Hf Hf O O O O Hf Hf Hf O Hf Hf O Hf O O O Hf Hf Hf O O O Hf O Hf O O O O O O O O Hf O O O O Sr Sr Ga O O O Sr O O Sr O Sr O O Sr Ga", "tags": "10100111100101111100001100001000111111010101001000010001111010110101010022122122122221112121112222212211211121221221111211112212122111212111122211111111111111111", "positions_angstrom": [[2.869, 5.333, 10.233], [8.64, 5.703, 7.61], [1.825, 9.714, 9.229], [5.654, 4.928, 6.8], [6.681, 10.021, 8.91], [5.369, 0.397, 8.812], [9.042, 3.54, 13.892], [3.39, 6.5, 11.23], [1.606, 4.816, 9.346], [6.353, 4.644, 8.247], [8.553, 8.902, 7.492], [1.946, 2.599, 12.36], [1.719, 0.686, 8.591], [8.282, 0.613, 12.087], [9.505, 6.24, 11.406], [9.477, 10.338, 11.341], [5.06, 0.992, 10.285], [0.475, 0.37, 11.674], [2.967, 1.622, 6.022], [2.766, 3.223, 5.711], [8.082, 9.222, 8.989], [2.188, 3.916, 8.08], [7.984, 7.862, 9.871], [1.841, 1.347, 11.473], [8.873, 7.211, 5.463], [7.969, 4.474, 8.457], [9.904, 9.843, 5.451], [2.728, 4.519, 6.665], [8.542, 4.85, 14.713], [0.227, 0.651, 5.992], [0.451, 7.987, 6.832], [4.494, 1.259, 5.529], [7.363, -0.077, 14.521], [9.133, 10.225, 9.76], [8.331, 4.423, 9.993], [3.072, 8.715, 9.086], [1.747, 1.661, 9.867], [7.27, 7.466, 12.366], [8.563, 2.838, 6.069], [3.145, 0.297, 11.876], [8.208, 5.837, 6.039], [7.853, 2.399, 13.976], [2.876, 1.287, 7.616], [5.734, 1.085, 12.818], [8.455, 3.114, 7.683], [5.592, 3.574, 5.935], [2.673, 6.523, 12.667], [9.53, 8.482, 6.278], [0.432, 0.506, 7.608], [6.58, 5.996, 5.992], [1.726, 0.815, 5.33], [3.06, 7.966, 10.528], [4.114, 5.325, 6.926], [0.811, 6.047, 8.619], [7.326, 1.817, 5.654], [8.535, 7.527, 11.366], [5.304, 9.229, 11.834], [4.797, 0.281, 11.729], [5.65, 7.716, 12.407], [1.43, 6.865, 7.367], [7.309, 1.014, 13.334], [1.761, 5.754, 6.216], [9.563, 4.653, 11.019], [0.45, 4.215, 10.305], [8.563, 4.352, 5.383], [5.007, 6.58, 11.413], [5.712, 1.647, 7.767], [4.287, 9.667, 8.58], [5.797, 2.002, 6.196], [9.508, 8.76, 11.826], [2.737, 7.598, 7.997], [9.898, 2.016, 5.688], [8.477, 2.941, 21.563], [9.951, 9.94, 22.948], [1.899, 1.106, 19.658], [9.952, 2.94, 22.948], [2.113, 8.19, 21.845], [6.746, 1.161, 19.642], [0.746, 4.688, 23.316], [3.226, 6.44, 21.56], [7.223, 8.319, 19.712], [5.947, 6.442, 21.366], [8.805, 1.191, 23.376], [3.554, 4.69, 23.374], [8.475, 6.443, 21.564], [1.721, 2.704, 17.455], [5.835, 3.062, 19.235], [0.476, 6.472, 19.236], [0.746, 8.19, 23.319], [3.438, 0.944, 15.724], [5.946, 9.94, 21.367], [5.878, 9.808, 19.264], [9.911, 1.21, 18.969], [0.734, 8.514, 15.989], [0.7, 2.939, 21.36], [5.995, 1.19, 23.323], [3.229, 2.94, 21.56], [8.806, 8.192, 23.377], [4.7, 2.939, 22.95], [6.956, 6.374, 17.945], [7.364, 1.191, 21.852], [3.553, 1.191, 23.373], [4.771, 4.828, 19.198], [9.506, 6.302, 17.502], [7.365, 4.691, 21.85], [10.366, 6.989, 15.093], [8.175, 8.108, 17.844], [0.458, 10.046, 19.285], [0.697, 9.939, 21.361], [9.808, 4.732, 19.645], [0.698, 6.44, 21.361], [8.807, 4.693, 23.376], [3.179, 8.178, 18.133], [7.362, 8.191, 21.853], [2.116, 4.688, 21.845], [9.823, 3.664, 17.347], [10.368, 5.136, 15.81], [2.943, 1.093, 17.582], [4.717, 7.873, 19.338], [4.697, 9.94, 22.951], [9.847, 8.285, 19.175], [4.36, 2.313, 18.206], [1.786, 4.754, 19.522], [3.29, 6.444, 14.747], [2.114, 1.19, 21.844], [9.951, 6.44, 22.948], [7.164, 4.638, 19.862], [5.995, 4.689, 23.32], [1.655, 9.741, 17.588], [4.698, 6.439, 22.95], [5.95, 2.939, 21.366], [8.34, 4.771, 18.279], [6.912, 9.759, 17.575], [4.092, 7.164, 16.576], [3.553, 8.19, 23.372], [4.217, 9.964, 18.046], [0.746, 1.191, 23.316], [10.337, 9.546, 14.398], [1.531, 6.983, 17.515], [9.487, 9.45, 16.823], [0.544, 3.025, 19.083], [3.225, 9.94, 21.561], [8.474, 9.941, 21.564], [5.994, 8.19, 23.326], [1.894, 8.155, 19.758], [3.25, 4.614, 17.513], [8.351, 1.326, 17.15], [5.758, 6.331, 19.46], [4.355, 4.833, 14.942], [7.056, 3.329, 17.626], [7.571, 7.928, 15.763], [5.15, 9.518, 15.625], [1.815, 5.182, 15.41], [5.098, 7.54, 13.9], [2.505, 2.915, 14.584], [9.257, 3.765, 12.297], [6.453, 5.843, 15.492], [10.442, 3.286, 14.628], [2.396, 8.412, 14.908], [1.426, 8.713, 12.746], [8.673, 9.15, 15.035]]}, "run_times": ["melt and quench of 2 cells with the learned potential PET-MAD, 64 runs (161 atoms): 2,079 to 7,228 s each on 4 vCPUs (AMD EPYC, Intel Xeon).", "r²SCAN relaxation, 128 runs (161 atoms): 100 to 903 s each on 16 vCPUs (AMD EPYC, Intel Xeon).", "HSE06 single point, 4 runs (161 atoms): 386 to 603 s each on 16 vCPUs (AMD EPYC)."]}